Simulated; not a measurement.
{"formula": "Sc7Hf", "space_group": "Fm-3m", "property": "electric field gradients and quadrupole couplings", "method": {"name": "r²SCAN", "program": "dft", "known_error": "In our tests on 74 crystals, none a known magnet or with a U, 83 quadrupole couplings lay typically 10% from the measured ones, but small ones can be far off, and in four salts with nearly degenerate d orbitals Fe's Mössbauer splittings were mostly 1.6 to 3 times too large."}, "notes": ["The gradients are for atoms at rest. Vzz is the tensor's principal value of largest size. A coupling is the size of eQVzz/h, for the isotope's tabulated quadrupole moment Q (Stone, IAEA, INDC(NDS)-0833, 2021). A site's number counts its element's sites in the structure's order.", "Spin–orbit coupling is left out, which can move the gradients at and beside Hf. In our tests it moved some heavy elements' by next to nothing, and Bi's in Bi₂Se₃ by over half.", "The gradients are those of the magnetic state, whose order, uneven filling of the orbitals or slight distortion can give a site a gradient or an asymmetry that the structure's symmetry forbids. Where it makes a site's atoms differ, the largest is given. An NQR line leaves out the hyperfine field of that order, which would split it."], "caution": "The crystal's structure or ground state is in some doubt; see the notes after the results.", "values": {"sites": {"Sc1": {"Vzz_1e21_V_per_m2": 0.0}, "Sc2": {"Vzz_1e21_V_per_m2": -1.06, "asymmetry": 0.12, "Vzz_axis": "along ⟨110⟩ (towards a neighbouring Hf)", "isotope": "45Sc", "quadrupole_coupling_size_MHz": 5.62, "highest_NQR_line_MHz": 1.2}, "Hf": {"Vzz_1e21_V_per_m2": 0.0}}}, "structure": {"cell": {"a": 9.228}, "sites": [["Sc", "4a", 0, 0, 0], ["Sc", "24d", 0, 0.25, 0.25], ["Hf", "4b", 0.5, 0.5, 0.5]], "relaxed_in": "r²SCAN", "starting_structure": "a calculated one from the Alexandria database"}, "ground_state": {"method": "r²SCAN", "program": "dft", "energy_above_hull_meV_per_atom": 113, "magnetic_order": "ferromagnetic", "kind_of_order_is_decided_in_this_method": false}, "notes_on_the_results": {"notes": ["The remaining notes are on the crystal's structure and ground state.", "The magnetic order is undecided, since the lowest states are too close to rank with confidence. DFT often gives a metal weak moments that the real one lacks, so this one's may not be real."]}, "run_times": {"this_property": ["r²SCAN single point with electric field gradients (8 atoms, 13×13×13 k-mesh, spin-polarised): 42 s on 16 vCPUs (AMD EPYC).", "r²SCAN single point with electric field gradients (8 atoms, 1,024 k-points, spin-polarised): 57 s on 4 vCPUs (AMD EPYC).", "Together these used 15 vCPU-minutes."]}}